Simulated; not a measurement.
{"formula": "YPdPtAl", "space_group": "P-6m2", "property": "orbital make-up of the electronic states", "method": {"name": "r²SCAN, with Löwdin's projections of the states", "program": "our DFT code", "known_error": "In our tests on 61 crystals, our DFT code and VASP agreed within 0.05 eV on a centre and 1 point on a share nine times in ten, but another choice of orbitals often changes a share by 10 to 60% of itself, and typically moves a centre by 0.1 eV, or by 0.3 for an early metal's d and 0.7 for a metal's p."}, "notes": ["Our DFT code projects the states on free atoms' orbitals, made orthogonal by Löwdin's method, and our own script averages over energy, so counts and shares are approximate.", "A shell's centre is the mean energy of the middle 80% of its filled states, over all its element's atoms, and its marks are the means around their 10% and 90% points. Its count includes its share of the bonds, so a formally empty shell has one too.", "Energies are from the Fermi level, and states are counted down to −12 eV, or −17 for Y 4d and Al 3p. A shell may have gaps between its marks, so its centre is a mean and needn't be a level. Weight in a distant band can pull a mark far out, and the centre too.", "Densities of states are of both spins, and are converged to about 5%, except beside narrow peaks and in dips. Those at the Fermi level are averaged over about 0.1 eV, so beside a steep edge they take in its tail.", "The rest of the states lies in shells that aren't named, such as most elements' outer s, or in no orbital, as between the atoms. Most metals' empty p shells aren't projected on, so their neighbours' counts and shares take in part of that weight.", "The d shell of Y is wide enough to take in part of the neighbours' states, so its weight in the filled states and at the Fermi level can be too high.", "These states are calculated without spin–orbit coupling, which would split Pt 5d."], "structure": {"cell": {"a": 4.329, "c": 9.217}, "sites": [["Y", "1a", 0, 0, 0], ["Y", "1d", "1/3", "2/3", 0.5], ["Pd", "2g", 0, 0, 0.333], ["Pt", "2h", "1/3", "2/3", 0.1755], ["Al", "2i", "2/3", "1/3", 0.2436]], "relaxed_in": "r²SCAN", "starting_structure": "a calculated one from the Open Quantum Materials Database"}, "values": {"filled_shells": {"Y 4d": {"electrons_per_atom": 2.0, "centre_eV": -2.75, "lower_mark_eV": -5.9, "upper_mark_eV": -0.3}, "Pd 4d": {"electrons_per_atom": 9.3, "centre_eV": -3.44, "lower_mark_eV": -5.0, "upper_mark_eV": -2.1}, "Pt 5d": {"electrons_per_atom": 9.0, "centre_eV": -3.65, "lower_mark_eV": -5.1, "upper_mark_eV": -2.1}, "Al 3p": {"electrons_per_atom": 2.2, "centre_eV": -3.32, "lower_mark_eV": -5.9, "upper_mark_eV": -0.4}}, "states_at_the_fermi_level_per_eV_per_atom": 0.51, "mean_states_per_eV_per_atom_in_ranges_from_the_fermi_level": {"−1.5 to 0 eV": 0.41, "−0.3 to 0 eV": 0.49, "0 to 0.3 eV": 0.53, "0 to 1.5 eV": 0.47}, "shares_at_the_fermi_level_percent": {"Al 3p": 33, "Y 4d": 32, "Pt 5d": 8, "Pd 4d": 6, "the rest": 21}, "states_at_the_fermi_level_per_eV_per_atom_of_its_element": {"Y 4d": 0.64, "Pd 4d": 0.13, "Pt 5d": 0.16, "Al 3p": 0.66}}, "ground_state": {"method": "r²SCAN", "program": "our DFT code", "energy_above_hull_meV_per_atom": 19, "magnetic_order": "none"}, "notes_on_the_results": {"notes": ["Within 1.5 eV of the Fermi level the density of states, per eV and atom and averaged over about 0.1 eV, is highest (0.72) at +1.45 eV. Within 1.5 eV of the Fermi level it is lowest (0.23) at +0.70 eV."]}, "run_times": {"this_property": ["Our DFT code, r²SCAN single point with density of states (8 atoms, 400 k-points, 2,268-point k-mesh for the density of states): 66 s on 4 vCPUs (Intel Xeon)."]}}